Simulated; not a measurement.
{"formula": "Y2AsSe", "space_group": "P4/mmm", "property": "plasma frequency and Fermi velocity", "method": {"name": "r²SCAN", "program": "The DFT code and BoltzTraP2 26.3.1", "known_error": "In our tests on 28 metals, its plasma frequencies missed the measured ones by 13% in the median and were mostly too high, most of all in the magnets Fe and FeSn, at 1.7 and 2.6 times the measured."}, "notes": ["BoltzTraP2 interpolated the bands from 205 irreducible k-points. The sums over the Fermi surface are at 300 K, without spin–orbit coupling. The plasma frequency is Drude's, unscreened. All electrons are taken to have one mean free path λ, which isn't calculated. Correlations that make electrons heavier are left out."], "structure": {"cell": {"a": 4.094, "c": 5.781}, "sites": [["Y", "1a", 0, 0, 0], ["Y", "1d", 0.5, 0.5, 0.5], ["As", "1b", 0, 0, 0.5], ["Se", "1c", 0.5, 0.5, 0]], "relaxed_in": "r²SCAN", "starting_structure": "a calculated one, made by putting other elements into a structure from the Materials Project or the Crystallography Open Database and relaxing it with the learned potential PET-OMat"}, "values": {"plasma_frequency_eV": 4.81, "rms_fermi_velocity_1e5_m_per_s": 8.3, "resistivity_times_mean_free_path_1e-16_ohm_m2": 18.0, "lowest_plasma_frequency_eV": 4.73, "highest_plasma_frequency_eV": 4.95, "resistivity_times_mean_free_path_along_best_axis_1e-16_ohm_m2": 17.6, "resistivity_times_mean_free_path_along_worst_axis_1e-16_ohm_m2": 18.2}, "ground_state": {"method": "r²SCAN", "program": "dft", "energy_above_hull_meV_per_atom": 10, "magnetic_order": "none"}, "notes_on_the_results": {"notes": ["The plasma frequency is 4.73 eV in the ab plane and 4.95 along c, with a root mean square of 4.81. On their own k-mesh, these sums have 0.31 states per eV and atom at the Fermi level.", "The resistivity times λ is 18.2 × 10⁻¹⁶ Ω m² in the ab plane and 17.6 along c, with a harmonic mean of 18.0.", "The remaining notes are on the crystal's structure and ground state.", "The crystal lies 10 meV per atom above another structure of this formula, one built by analogy with a form of Sm₂AsSe, in space group R-3m."]}, "run_times": {"this_property": ["r²SCAN single point with band energies, 3 runs (4 atoms, 490 k-points): from 7 s (bands at 84 k-points) to 11 s (bands at 205 k-points) on 4 vCPUs, summing to 26 s.", "BoltzTraP2, band interpolation and Boltzmann transport, 2 runs (4 atoms, 4 bands): 9 s (84 irreducible k-points) and 9 s (205 irreducible k-points) on 4 vCPUs (AMD EPYC).", "Together these used 2.9 vCPU-minutes."]}}